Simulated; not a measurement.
{"formula": "Sr2Mg2In3", "space_group": "Cmcm", "property": "electric field gradients and quadrupole couplings", "method": {"name": "r²SCAN", "program": "dft", "known_error": "In our tests on 74 crystals, 83 quadrupole couplings of various elements lay typically 10% from the measured ones, and within 25% four times in five, though small ones can be far off."}, "notes": ["The gradients are for atoms at rest. Vzz is the tensor's principal value of largest size. A coupling is the size of eQVzz/h, for the isotope's tabulated quadrupole moment Q (Stone, IAEA, INDC(NDS)-0833, 2021). A site's number counts its element's sites in the structure's order.", "Spin–orbit coupling is left out, which can move the gradients at and beside In. In our tests it moved some heavy elements' by next to nothing, and Bi's in Bi₂Se₃ by over half."], "caution": "Some of these results are doubtful; see the notes after them.", "structure": {"cell": {"a": 4.843, "b": 21.216, "c": 8.191}, "sites": [["Sr", "4c", 0, 0.0565, 0.25], ["Sr", "4c", 0, 0.8456, 0.25], ["Mg", "8f", 0, 0.3091, 0.5589], ["In", "4c", 0, 0.2254, 0.25], ["In", "8f", 0, 0.4402, 0.0741]], "relaxed_in": "r²SCAN", "starting_structure": "a calculated one from the Alexandria database"}, "values": {"sites": {"Sr1": {"Vzz_1e21_V_per_m2": 0.96, "asymmetry": 0.23, "isotope": "87Sr", "quadrupole_coupling_size_MHz": 7.11, "highest_NQR_line_MHz": 1.18}, "Sr2": {"Vzz_1e21_V_per_m2": 4.4, "asymmetry": 0.08, "isotope": "87Sr", "quadrupole_coupling_size_MHz": 32.5, "highest_NQR_line_MHz": 5.41}, "Mg": {"Vzz_1e21_V_per_m2": -0.56, "asymmetry": 0.55, "isotope": "25Mg", "quadrupole_coupling_size_MHz": 2.69, "highest_NQR_line_MHz": 0.765}, "In1": {"Vzz_1e21_V_per_m2": -6.55, "asymmetry": 0.6, "Vzz_axis": "along a", "isotope": "115In", "quadrupole_coupling_size_MHz": 122, "highest_NQR_line_MHz": 19.8}, "In2": {"Vzz_1e21_V_per_m2": 10.4, "asymmetry": 0.23, "Vzz_axis": "along a", "isotope": "115In", "quadrupole_coupling_size_MHz": 194, "highest_NQR_line_MHz": 32.1}}}, "ground_state": {"method": "r²SCAN", "program": "dft", "energy_above_hull_meV_per_atom": 29, "magnetic_order": "none"}, "notes_on_the_results": {"notes": ["At In1, a coarser mesh of k-points changes the gradient by 8%.", "By Löwdin's projections, In1's p orbital along the axis of Vzz holds 1.20 electrons, and the two across it 1.08 each on average; In2's p orbital along the axis of Vzz holds 0.79 electrons, and the two across it 0.84 each on average. These counts move charge from anions to cations, so they compare only between sites with like neighbours, and to about 0.03 electron. In our tests an imbalance of under 0.2 electron followed the gradient poorly.", "At Sr1, Sr2 and Mg, a coarser mesh of k-points may change the gradient by up to a quarter, or by 0.04 × 10²¹ V/m² where it is small."]}, "run_times": {"this_property": ["r²SCAN single point with electric field gradients, 2 runs (14 atoms): 10 s (240 k-points) and 19 s (450 k-points) on 16 vCPUs (AMD EPYC).", "r²SCAN single point (14 atoms, 240 k-points): 15 s on 16 vCPUs (AMD EPYC).", "Together these used 12 vCPU-minutes."]}}